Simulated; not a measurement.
{"formula": "Cu4Au3Al", "space_group": "P4/mmm", "property": "Mössbauer parameters", "of": {"nucleus": "197Au"}, "method": {"name": "r²SCAN", "program": "dft", "known_error": "Those of linear gold(I) were 11 to 38% too small, and those of square-planar gold(III) up to 1.9 mm/s off, most of all where the measured one is near zero."}, "notes": ["Spin–orbit coupling is left out, which can move the gradients at and beside Au. In our tests it moved some heavy elements' by next to nothing, and Bi's in Bi₂Se₃ by over half."], "structure": {"cell": {"a": 3.138, "c": 11.435}, "sites": [["Cu", "2g", 0, 0, 0.1286], ["Cu", "2g", 0, 0, 0.3888], ["Au", "1c", 0.5, 0.5, 0], ["Au", "2h", 0.5, 0.5, 0.2584], ["Al", "1d", 0.5, 0.5, 0.5]], "relaxed_in": "r²SCAN", "starting_structure": "a calculated one from the Alexandria database"}, "values": {"sites": {"Au1": {"isomer_shift_mm_per_s": null, "quadrupole_splitting_mm_per_s": -0.53, "Vzz_1e21_V_per_m2": -4.98, "asymmetry": 0, "Vzz_axis": "along c (towards a neighbouring Au)"}, "Au2": {"isomer_shift_mm_per_s": null, "quadrupole_splitting_mm_per_s": -0.5, "Vzz_1e21_V_per_m2": -4.75, "asymmetry": 0, "Vzz_axis": "along c (along its bonds to Al and Au)"}}}, "ground_state": {"method": "r²SCAN", "program": "dft", "energy_above_hull_meV_per_atom": 30, "magnetic_order": "none"}, "notes_on_the_results": {"notes": ["The parameters are for atoms at rest. Velocities are for the γ ray of 77.3 keV. The splitting has the sign of eQVzz, for the ground level's tabulated quadrupole moment Q of +547 mb (Stone, IAEA, INDC(NDS)-0833, 2021). A site's number counts its element's sites in the structure's order.", "At Au1 the isomer shift comes out as +1.56 mm/s.", "At Au2 the isomer shift comes out as +1.78 mm/s.", "By Löwdin's projections in the DFT code, Au1's d orbitals hold 9.77 electrons, and dxy + dx²−y² − (dxz + dyz)/2 − dz² is +0.01, with z along the axis of Vzz; Au2's d orbitals hold 9.74 electrons, and dxy + dx²−y² − (dxz + dyz)/2 − dz² is +0.04, with z along the axis of Vzz. These counts move charge from anions to cations, so they compare only between sites with like neighbours, and to about 0.03 electron. A positive imbalance makes Vzz more positive, but uneven p orbitals, which aren't counted, often outweigh it.", "The isomer shift is against a source in Pt, from the density at the nucleus by a straight line that is fitted to the measured shifts of 12 sites. It misses those by nearly a fifth of their range, so the shift isn't given as a value.", "The remaining notes are on the crystal's structure and ground state.", "Another structure of this formula, one from Alexandria in space group Immm, lies 16 meV per atom below the crystal."]}, "run_times": {"this_property": ["r²SCAN single point with electric field gradients (8 atoms, 3,380 k-points): 25 s on 4 vCPUs (AMD EPYC).", "r²SCAN single point with electric field gradients on a coarser k-mesh as a check (8 atoms, 1,568 k-points): 31 s on 4 vCPUs (Intel Xeon).", "r²SCAN single point (8 atoms, 726 k-points): 22 s on 4 vCPUs (AMD EPYC).", "Together these used 5.2 vCPU-minutes."]}}